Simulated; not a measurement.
{"formula": "ZrFeNiAl", "space_group": "F-43m", "property": "magnetocrystalline anisotropy and orbital moments", "method": {"name": "r²SCAN with spin–orbit coupling, in the projected form, by second variation, summed by tetrahedra", "program": "dft", "known_error": "On 20 ferromagnetic metals in our tests, given their measured structures and orders, it had the measured easy direction for 16 and the anisotropy constant within a factor of two for 10, but another order can reverse its sign. r²SCAN has no unique form for spins that can tilt. On 60 random magnets with small cells, in the DFT code but with smearing, older PAW data and coarser k-meshes, the spin–orbit part in its multicollinear form, which we trust less, differed from the projected form's by a median of 21%, and had the other sign for 6. In the projected form, second variation came within 10% of self-consistent runs for 56 of the 58 of those that had both."}, "notes": ["The anisotropy is for 0 K, and includes the dipolar energy. We haven't tested the orbital moments against measurements.", "The remaining notes are on the crystal's structure and ground state.", "r²SCAN puts the magnetic metals Cr, Fe and Co too low in energy beside many of their compounds, so one that has been made can seem unstable, most of all where that element is among its competing phases.", "r²SCAN can give a metal moments that are too large, or that the real one lacks, and can choose the wrong order."], "values": {"anisotropy_constant_MJ_per_m3": -0.64, "anisotropy_energy_meV_per_magnetic_atom": -0.23, "easy_plane_at_right_angles_to": "c", "direction_is_clear_of_the_k_point_error": true, "orbital_moments_μB": {"spins along c": {"Fe": 0.033, "Ni": 0.024}, "spins along a": {"Fe": 0.035, "Ni": 0.013}}}, "structure": {"cell": {"a": 6.105}, "sites": [["Zr", "4a", 0, 0, 0], ["Fe", "4c", 0.25, 0.25, 0.25], ["Ni", "4d", 0.75, 0.75, 0.75], ["Al", "4b", 0.5, 0.5, 0.5]], "relaxed_in": "r²SCAN", "starting_structure": "a calculated one from the Open Quantum Materials Database"}, "ground_state": {"method": "r²SCAN", "program": "dft", "energy_above_hull_meV_per_atom": 116, "magnetic_order": "antiferromagnetic"}, "notes_on_the_results": {"notes": ["In the calculated order, spins are opposed in 2/3 of the Fe–Fe pairs at 4.32 Å and in none at 6.11 Å. The real crystal's pattern can be another.", "Spin–orbit coupling is added to the collinear state by second variation. In r²SCAN the spin moments within atomic spheres are Fe ±1.77, Ni ±0.25 μB.", "The spins lie in the plane at right angles to c. Along c they cost 0.227 meV per magnetic atom more, so K = −0.64 MJ/m³, to within about 0.05 from the k-points and how they are summed. The order has less symmetry than the crystal, and this is for the domain whose spins are reversed by the shortest step along [011] and kept by that along [110].", "In meV per magnetic atom, the energy along a less that along c is made of −0.185 from spin–orbit coupling in second variation with smearing, −0.028 from removing the smearing and −0.014 from the dipolar fields between the atoms (without a sample's shape). Half the change in each element's spin–orbit energy is Zr −0.025, Fe −0.140, Ni −0.004, Al +0.003. That splits what two elements cause together equally between them, and would add up to the first part if second order were exact.", "Orbital moments are means over a site's atoms, projected on orthogonalised (Löwdin) atomic orbitals, in second variation, and positive where parallel to the atom's spin.", "The dipolar part is summed over the spin density of the run without spin–orbit coupling. It leaves out each atom's field on itself, taking an atom to be all the points that lie nearest to it. With touching spheres as the atoms, it would be −0.013 meV per magnetic atom, in place of −0.014.", "In its projected form, r²SCAN sees the spin density only along the direction that is being tested, so a tilt of the spins away from that direction has no exchange field.", "The finest k-mesh has 3,456 points. The directions' energies are summed on it by tetrahedra, which have no smearing but converge more slowly with the k-mesh. The density, the spin and orbital moments and the elements' shares have a Gaussian smearing of 0.1 eV. The PAW data and the cutoff, of 561 eV, are the defaults of the DFT code."]}, "run_times": {"this_property": ["r²SCAN single point (8 atoms, 432 k-points, spin-polarised): 33 s on 4 vCPUs (Intel Xeon).", "NumPy and SciPy, dipolar sum over the spin density: 5 s on 4 vCPUs (Intel Xeon).", "r²SCAN single point with force-theorem magnetic anisotropy, continued from the converged state (8 atoms, 432 k-points, 3,456-point k-mesh for the non-self-consistent bands, spin-polarised): 4.5 min on 4 vCPUs (Intel Xeon).", "Together these used 21 vCPU-minutes."]}}